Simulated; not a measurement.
{"formula": "La3Ga5SnO14", "space_group": "P321", "property": "point defect", "of": {"defect": "Ga vacancy", "site": ["Ga", "2d", "1/3", "2/3", 0.4697]}, "method": {"name": "r²SCAN supercell at one k-point, searched from several starting structures in PBEsol, corrected for its size, and set against HSE06's band edges", "program": "VASP 6.6.1, with our DFT code for the band edges and the permittivity, and pydefect 0.10.1 for the correction"}, "notes": ["Charges from +3 to −3 were calculated, in a supercell of 69 atoms whose images lie 9.8 Å apart. There, at one mean-value k-point, away from Γ, VASP relaxed 53 defect structures with PBEsol, and then, with r²SCAN, the best at each charge that the defect held. A relaxation stops, often at its first step in the second functional, once it is predicted to gain under 4 meV more in the first or 8 meV in the second, and that gain is counted. One that runs out of steps may have up to 50 meV left. The size correction (after Kumagai and Oba) uses a static permittivity taken as 19 to 112 by axis. In our DFT code's perturbation theory with r²SCAN a polar vibration is imaginary, at 20i cm⁻¹, so the crystal has no static permittivity of its own, and that vibration is taken as real and very soft. Of two sites it is on the one that is lowest at a charge of −3, by 0.80 eV in PBEsol. Its other charges were started only there, and on another site its levels may differ.", "At a charge of −1 or above, the vacancy's holes can bond the anions around it in many ways. So further starting structures brought those anions together, or moved one towards the empty site. The most promising new structures, if any, were also relaxed in r²SCAN, and count where it finds them clearly lower. A still lower one isn't ruled out.", "Each charge's spin was chosen at a k-point that splits degenerate levels, and in PBEsol unless another came close there, so a higher one may be the true one. Only the nearest neighbours are listed, so longer bonds may be left out.", "The remaining notes are on the crystal's structure and ground state.", "The gap in r²SCAN is typically 20 to 30% too narrow, by our tests."], "caution": "Some of these results are doubtful; see the notes after them.", "structure": {"cell": {"a": 8.281, "c": 5.167}, "sites": [["La", "3e", 0.4279, 0, 0], ["Ga", "2d", "1/3", "2/3", 0.4697], ["Ga", "3f", 0.7558, 0, 0.5], ["Sn", "1a", 0, 0, 0], ["O", "2d", "1/3", "2/3", 0.8191], ["O", "6g", 0.0828, 0.2266, 0.7585], ["O", "6g", 0.147, 0.6886, 0.3049]], "relaxed_in": "r²SCAN", "starting_structure": "a measured one from the Crystallography Open Database"}, "values": {"stable_charges": null, "transition_levels": null, "formation_energy_with_fermi_level_at_valence_band_top_eV": null, "formation_energy_with_fermi_level_in_mid_gap_eV": null}, "ground_state": {"method": "r²SCAN", "program": "our DFT code", "energy_above_hull_meV_per_atom": 0, "magnetic_order": "none"}, "notes_on_the_results": {"notes": ["By its imaginary polar vibration the perfect crystal would distort at 0 K, and these numbers are for the undistorted form.", "The band edges are HSE06's, by our DFT code, 5.2 eV apart. Aligned by the mean electrostatic potential, HSE06's valence-band top lies 0.77 eV below r²SCAN's, and its conduction-band bottom 0.30 eV above r²SCAN's, whose gap is 4.11 eV with the supercell's settings. These values leave out spin–orbit coupling, which hardly changes the ground state's gap. Unless it is said below, a deep level stays put while those edges move, so its depth changes by that edge's shift.", "The defect's levels aren't settled, since at a charge of −2 a run didn't finish or didn't settle.", "The study goes on without counting those runs of the defect, so none of the numbers below is settled. As the Fermi level rises through the gap, the defect's charge goes from +3 to +2, then +1, then −2, then −3. (+3/+2) lies 1.51 eV above the valence-band top and 3.66 eV below the conduction-band bottom. (+2/+1) lies 1.63 eV above the valence-band top and 3.55 eV below the conduction-band bottom. (+1/−2) lies 2.16 eV above the valence-band top and 3.01 eV below the conduction-band bottom. It takes more than one electron at once (negative U), and there the charge 0 lies 0.03 eV higher and −1 lies 0.24 eV higher. (−2/−3) lies 2.33 eV above the valence-band top and 2.84 eV below the conduction-band bottom: its hole traps itself on a single O (one with 3 La neighbours). That comes from the closed shell's own orbital, counted from the band edge, which avoids the self-interaction that spreads such a carrier. This level moves with that edge, so HSE06's shift is no part of its depth.", "At a charge of −3, its 4 nearest O (at first 1.81 to 1.85 Å away) move about 0.2 Å outwards. At a charge of +1, with two unpaired electrons and 77% of the atoms' spin on two O, one O atom nearby moves 1.9 Å, into the empty site, and then has 1 O at 1.29 Å. At a charge of +2, with one unpaired electron and 70% of the atoms' spin on two O, one O atom nearby moves 1.8 Å, into the empty site, and then has 2 O at 1.34 to 1.43 Å. At a charge of +3, one O atom nearby moves 1.9 Å, into the empty site, and then has 2 O at 1.44 Å, while one other O atom moves 1.3 Å towards the site, and 4 atoms have between them formed 3 O–O bonds of 1.44 Å. At a charge of −2 the defect has the trapped hole. 83% of its orbital is on one O. The O's 3 bonds to La, of 2.36 Å, lengthen by 0.22 Å.", "Formation energy, not settled: 3.20 eV with the Fermi level in mid-gap (−1.00 eV at the valence-band top and −4.57 eV at the conduction-band bottom), under the conditions of growth that favour the defect most, with a chemical potential, counted from the element at 0 K, of −3.60 eV for Ga, in equilibrium with O₂ gas at 1000 K and 1 bar, solid La₂Sn₂O₇ from the Materials Project and solid LaGaO₃ from the Materials Project. Under the conditions that favour it least, it costs 2.83 eV more. Where the energy is below zero, the defect would form until it had moved the Fermi level.", "At a charge of −2 the defect can capture an electron from the conduction-band bottom, which frees 2.84 eV. Its luminescence isn't settled, since its levels aren't, so these numbers are only for information. The atoms then move, by 4.7 amu^½ Å in mass-weighted distance, and give 1.43 eV to phonons, so the emission peaks at 1.42 eV. Of that relaxation, 0.47 eV is the correction for the cell's size, mostly for the ions' polarisation beyond it. The motion and its forces are only those within the cell. By the forces that set off that motion, the phonons' mean energy is 36 meV, and so the Huang–Rhys factor is 40. That makes the band 0.53 eV wide at half its height in the cold, and 0.69 eV at 300 K. The two states' parabolas cross 0.35 eV up, which is the classical barrier to capture without light. Any error in HSE06's gap passes into these energies."], "on_the_method": {"known_error": "This sort of defect wasn't checked systematically, but donors' levels deeper than 0.1 eV were 0.4 eV from measured ones on average, and anion vacancies' 0.6 eV; formation energies were 0.5 eV off for Schottky and Frenkel pairs, nearly all in halides, and a like calculation of neutral oxygen vacancies was 0.8 eV off."}}, "run_times": {"this_property": ["Our DFT code, r²SCAN single point (23 atoms, 36 k-points): 14 s on 4 vCPUs (AMD EPYC).", "Our DFT code, HSE06 single point with band energies (23 atoms, 36 k-points, bands at 1 k-point): 1.8 min on 16 vCPUs (AMD EPYC).", "Our DFT code, r²SCAN single point with band energies (23 atoms, 72 k-points, bands at 4 k-points): 20 s on 4 vCPUs (AMD EPYC).", "Our DFT code, r²SCAN DFPT Γ-point phonons, permittivity and Born charges with their ground state (23 atoms, 36 k-points, further k-points of its own for the field's response): 80 s on 16 vCPUs (AMD EPYC).", "pydefect, finite-size charge corrections, 67 runs: 2 to 7 s each on 4 vCPUs, summing to 3.3 min.", "Its runs, timed or not, include those on the perfect crystal, and any on an element, but not those behind its hull of competing phases."]}}